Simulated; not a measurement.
{"formula": "Y3Si5ON9", "space_group": "Pbcm", "property": "band gap under pressure", "method": {"name": "r²SCAN, from cells of slightly less and more volume with the shape and atoms relaxed, at 0 K", "program": "dft", "known_error": "In our tests of r²SCAN on nine mostly stiff crystals without moments, the gap's dE/d ln V was on average 1.0 eV from the measured one and its dE/dP 7 meV per GPa, though a soft crystal's error per GPa can be many times that."}, "notes": ["The remaining notes are on the crystal's structure and ground state.", "The gap in r²SCAN is typically 20 to 30% too narrow, by our tests."], "caution": "Some of these results are doubtful; see the notes after them.", "structure": {"cell": {"a": 4.974, "b": 16.15, "c": 10.664}, "sites": [["Y", "4d", 0.2961, 0.204, 0.25], ["Y", "8e", 0.3375, 0.0999, 0.5713], ["Si", "4c", 0.8176, 0.25, 0], ["Si", "4d", 0.2511, 0.83, 0.25], ["Si", "4d", 0.3901, 0.027, 0.25], ["Si", "8e", 0.1042, 0.5762, 0.1037], ["O", "4d", 0.0818, 0.3329, 0.25], ["N", "4a", 0, 0, 0], ["N", "4d", 0.0588, 0.0629, 0.25], ["N", "4d", 0.404, 0.9242, 0.25], ["N", "8e", 0.0231, 0.1706, 0.056], ["N", "8e", 0.3895, 0.7176, 0.621], ["N", "8e", 0.4471, 0.5676, 0.1203]], "relaxed_in": "r²SCAN", "starting_structure": "a measured one from the Crystallography Open Database"}, "values": {"gap_slope_with_pressure_meV_per_GPa": 3.3, "gap_slope_with_log_volume_eV": -0.61, "least_direct_gap_slope_with_log_volume_eV": -1.77, "hydrostatic_bulk_modulus_GPa": 184}, "ground_state": {"method": "r²SCAN", "program": "dft", "energy_above_hull_meV_per_atom": 0, "band_gap_eV": 2.98, "magnetic_order": "none"}, "notes_on_the_results": {"notes": ["With 2% less and more volume (steps of 0.02 in ln V), and the shape and atoms relaxed, the pressure changes by +3.84 and −3.54 GPa, which is a bulk modulus of 184 GPa. Each 1% of volume changes a by 0.38%, b by 0.30% and c by 0.32%.", "The r²SCAN gap changes by +12 meV when squeezed and by −12 meV when stretched, so dE/d ln V is −0.61 eV and dE/dP is 3.3 meV per GPa.", "The least direct gap changes by +36 meV when squeezed and by −35 meV when stretched, so its dE/d ln V is −1.77 eV and its dE/dP is 9.6 meV per GPa.", "A slope of under 1 eV in the volume is within the method's error, so even its sign is unsure."]}, "run_times": {"this_property": ["r²SCAN relaxation in a fixed cell, 6 runs (72 atoms, 48 k-points): from 30 s (3 steps) to 72 s (5 steps) on 16 vCPUs (AMD EPYC), summing to 5.5 min.", "r²SCAN single point with band energies, 3 runs (72 atoms, bands at 48 k-points): from 33 s (12 k-points) to 42 s (16 k-points) on 16 vCPUs (AMD EPYC), summing to 1.9 min.", "Together these used 2.0 vCPU-hours."]}}